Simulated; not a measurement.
{"formula": "YCo3Cu2", "space_group": "P6/mmm", "property": "altermagnetism and spin splitting", "method": {"name": "r²SCAN", "program": "dft", "known_error": "Its classing of a given order agreed with a second analysis for all 137 antiferromagnets in our tests, so it is as sure as the calculated order and structure."}, "notes": ["The remaining notes are on the crystal's structure and ground state.", "r²SCAN puts the magnetic metals Cr, Fe and Co too low in energy beside many of their compounds, so one that has been made can seem unstable, most of all where that element is among its competing phases.", "r²SCAN can give a metal moments that are too large, or that the real one lacks, and can choose the wrong order."], "structure": {"cell": {"a": 4.872, "c": 4.11}, "sites": [["Y", "1a", 0, 0, 0], ["Co", "3g", 0.5, 0, 0.5], ["Cu", "2c", "1/3", "2/3", 0]], "relaxed_in": "r²SCAN", "starting_structure": "a calculated one from the Alexandria database"}, "values": {"is_altermagnet": false, "largest_spin_moment_within_a_sphere_μB": 1.74}, "ground_state": {"method": "r²SCAN", "program": "dft", "energy_above_hull_meV_per_atom": 43, "magnetic_order": "antiferromagnetic"}, "notes_on_the_results": {"notes": ["In the calculated order, spins are parallel out to 2.44 Å, and opposed in all of the Co–Co pairs at 4.11 Å and in none at 4.22 Å. The real crystal's pattern can be another.", "It isn't an altermagnet, since a translation takes one spin's atoms to the other's, which makes the two spins' bands the same at every k-point. None of the orders that were searched is one."]}}